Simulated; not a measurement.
{"title": "Co dissolved in Ni₂Si", "series": ["Co in silicides, between the sites", "Co in silicides, on a metal's site", "Co in silicides, on a non-metal's site", "Guests in Ni₂Si, between the sites", "Guests in Ni₂Si, on the Ni site", "Guests in Ni₂Si, on the Si site"], "method": "Plane-wave PAW DFT in our DFT code, in a neutral periodic cell of the ideal crystal, of fixed size, at 0 K, with no zero-point energy or spin–orbit coupling. The learned potential PET-OMat-S 1.0 proposed starting structures, and gives none of the values. r²SCAN relaxed them with quicker settings: a 2×2×2 k-mesh, a smearing of 0.2 eV, coarser grids, larger cores for a host's late metals, and plane waves that fade out around 390 eV. r²SCAN's energies are single points at those structures, on a 7×7×6 mesh (interpolated from a coarser one) with that cutoff at 510 eV and a search for lower electronic and magnetic states, and are extrapolated from a smearing of 0.1 eV to none. PBEsol, RPBE and optB86b-vdW gave single points on the coarse mesh, with spin only where r²SCAN has moments and with those structures stretched to each one's own lattice, and take r²SCAN's correction for the mesh.", "definitions": "A solution energy is that of putting one guest atom in the crystal, and is positive where that costs energy. The guest comes from hexagonal close-packed Co, whose atoms' moments, in μB, are 1.8 in r²SCAN, 1.6 in PBEsol, 1.6 in RPBE and 1.6 in optB86b-vdW. A removed host atom goes to a reservoir at either of two limits. Each is where the host meets that pure element (face-centred cubic Ni; diamond-cubic Si) or, if that comes first, where the other element's vacancies cost nothing. Each method has its own limits, which are named as in r²SCAN. These are outer bounds, which ignore antisites, the host's other compounds and any that the guest would form. A relaxation volume is by how much the defect would swell the crystal at a fixed shape (which the bulk modulus also assumes), from the cell's pressure. The strain energy is roughly what that swelling would take off the solution energy, and hasn't been taken off. A route's highest saddle includes the making of any vacancy, and so is its activation energy in equilibrium, along its easiest direction. Routes and sites that aren't listed aren't compared, and may be lower.", "known_errors": "These solution energies haven't been checked against measurements. Interstitials' barriers in compounds haven't been checked against measurements. In compounds, activation energies were on average 51% off the measured ones, and 9 of 10 were too high. That misses our mark for the values. In tests, a final mesh 1.6 times as dense moved 9 solution energies by 0.03 eV on average (0.9% of their size, and 0.06 eV at most). Cells of twice the size moved 15 solution energies by 0.05 eV on average (1.4% of their size, and 0.19 eV at most). VASP in our DFT code's place moved 9 solution energies by 0.01 eV on average (0.3% of their size, and 0.03 eV at most).", "host": {"name": "Ni₂Si", "structure": "Co₂Si type", "space_group": "Pnma (62)", "r²SCAN lattice constants, Å": [4.93, 3.698, 7.01], "r²SCAN bulk modulus, GPa": 219, "supercell": "96 sites, at least 10.19 Å from their images", "formation energy, eV per atom": {"r²SCAN": -0.53, "PBEsol": -0.62, "RPBE": -0.51, "optB86b-vdW": -0.54}, "r²SCAN mean Bader charges, e": {"Ni": -0.28, "Si": 0.56}, "r²SCAN chemical potentials, in eV from the pure elements'": {"Ni-rich": {"Ni": 0.0, "Si": -1.58}, "Si-rich": {"Ni": -0.79, "Si": 0.0}}}, "sites": {"on the Ni site": {"solution energy, eV": {"against pure Ni": {"r²SCAN": 0.25, "PBEsol": 0.02, "RPBE": 0.07, "optB86b-vdW": 0.03}, "Ni-rich": {"r²SCAN": 0.25, "PBEsol": 0.02, "RPBE": 0.07, "optB86b-vdW": 0.03}, "Si-rich": {"r²SCAN": -0.54, "PBEsol": -0.92, "RPBE": -0.7, "optB86b-vdW": -0.78}}, "agreement": "r²SCAN, PBEsol, RPBE and optB86b-vdW put its value against pure Ni from 0.02 to 0.25 eV, a spread of 92% of r²SCAN's value.", "in r²SCAN": {"guest's nearest atoms' distances, Å": {"Si": [2.27, 2.27, 2.27, 2.27, 2.61], "Ni": [2.55, 2.55, 2.58, 2.62, 2.65, 2.65, 2.7, 2.7]}, "guest's Bader charge, e": -0.45, "guest's Bader volume, Å³": 11.1, "guest's moment, μB": 0.0, "relaxation volume, Å³": -0.7, "those distances in the perfect crystal, Å": {"Si": [2.29, 2.29, 2.29, 2.3, 2.68], "Ni": [2.54, 2.54, 2.56, 2.61, 2.64, 2.64, 2.69, 2.69]}, "guest's distance from the site, Å": 0.02, "largest move of a host atom, Å": 0.06, "strain energy of the fixed cell, eV": 0.0, "atoms around the guest (x y z from it, Å)": "Si 0.18 0.00 2.26; Si 0.57 1.83 -1.20; Si 0.57 -1.83 -1.20; Si -2.24 0.00 0.38; Ni 1.39 1.86 1.04; Ni 1.39 -1.86 1.05; Ni -0.67 0.00 -2.49; Si 2.58 0.00 0.37; Ni 1.81 0.00 -1.89; Ni -1.70 -1.85 -0.85; Ni -1.70 1.85 -0.85; Ni -1.08 1.86 1.64; Ni -1.08 -1.86 1.64", "each Wyckoff site's energy over the lowest, with the quicker settings, eV": [["4c", 0.06], ["4c", 0.0]]}}, "on the Si site": {"solution energy, eV": {"against pure Si": {"r²SCAN": 1.7, "PBEsol": 2.23, "RPBE": 1.83, "optB86b-vdW": 1.96}, "Ni-rich": {"r²SCAN": 0.12, "PBEsol": 0.36, "RPBE": 0.29, "optB86b-vdW": 0.35}, "Si-rich": {"r²SCAN": 1.7, "PBEsol": 2.23, "RPBE": 1.83, "optB86b-vdW": 1.96}}, "agreement": "r²SCAN, PBEsol, RPBE and optB86b-vdW put its value against pure Si from 1.70 to 2.23 eV, a spread of 31% of r²SCAN's value.", "in r²SCAN": {"guest's nearest atoms' distances, Å": {"Ni": [2.36, 2.36, 2.36, 2.36, 2.38, 2.39, 2.44, 2.51, 2.69, 2.69], "Si": [2.93, 2.98, 2.98]}, "guest's Bader charge, e": 0.27, "guest's Bader volume, Å³": 10.4, "guest's moment, μB": 1.95, "relaxation volume, Å³": 0.7, "those distances in the perfect crystal, Å": {"Ni": [2.29, 2.29, 2.29, 2.3, 2.32, 2.32, 2.39, 2.55, 2.55, 2.68]}, "guest's distance from the site, Å": 0.19, "largest move of a host atom, Å": 0.12, "strain energy of the fixed cell, eV": 0.0, "atoms around the guest (x y z from it, Å)": "Ni 0.77 1.89 1.18; Ni 0.77 -1.89 1.18; Ni -1.11 -1.94 -0.77; Ni -1.10 1.94 -0.77; Ni -0.65 0.00 2.29; Ni 0.06 0.00 -2.39; Ni 2.43 0.00 0.30; Ni -2.49 0.00 0.30; Ni 1.38 -1.89 -1.32; Ni 1.38 1.89 -1.32; Si -2.19 0.00 -1.95; Si -1.83 -1.83 1.49; Si -1.83 1.83 1.49; Si 2.55 0.00 -1.97; Ni 1.82 0.00 2.78"}}, "added, as an interstitial": {"solution energy, eV": {"r²SCAN": 3.53, "PBEsol": 3.4, "RPBE": 2.99, "optB86b-vdW": 3.12}, "agreement": "r²SCAN, PBEsol, RPBE and optB86b-vdW put it from 2.99 to 3.53 eV, a spread of 15% of r²SCAN's value.", "in r²SCAN": {"form": "The guest is on a site of Ni, 0.09 Å from its centre. Empty or shared site: Ni (3.6 Å from the guest). An atom of Ni (2.6 Å from the guest) lies off the sites, 2.05 Å from an atom of Si. An atom of Ni (4.7 Å from the guest) lies off the sites, 2.05 Å from an atom of Si.", "guest's nearest atoms' distances, Å": {"Si": [2.33, 2.38, 2.39, 2.52, 2.58], "Ni": [2.56, 2.59, 2.59, 2.6, 2.62, 2.65, 2.67, 2.71, 2.86]}, "guest's Bader charge, e": 0.01, "guest's Bader volume, Å³": 10.6, "guest's moment, μB": 0.91, "relaxation volume, Å³": 17.7, "atoms around the guest (x y z from it, Å)": "Si 1.23 1.91 -0.50; Si -0.90 0.08 -2.20; Si 1.72 -1.59 -0.52; Si -1.33 -1.66 1.35; Ni -2.48 0.19 0.64; Si -1.14 1.93 1.28; Ni -1.40 1.94 -0.98; Ni 2.47 0.20 0.76; Ni -0.02 -2.60 -0.11; Ni -0.61 0.11 2.54; Ni -1.79 -1.64 -1.07; Ni 1.97 0.16 -1.80; Ni 1.13 -1.70 1.79; Ni 1.05 1.95 1.81; Ni 0.43 -1.77 -2.64; Ni 0.43 1.90 -2.79; Si 1.63 0.11 3.01", "strain energy of the fixed cell, eV": 0.21}}}, "compared": {"Ni-rich": {"lowest of these sites": {"r²SCAN": "Si site", "PBEsol": "Ni site", "RPBE": "Ni site", "optB86b-vdW": "Ni site"}, "each route's highest saddle over the guest on its lowest site, eV": {"as an interstitial": {"r²SCAN": 3.9, "PBEsol": 3.78, "RPBE": 3.33, "optB86b-vdW": 3.49}, "by Ni vacancies": {"r²SCAN": 2.54, "PBEsol": 2.63, "RPBE": 2.3, "optB86b-vdW": 2.44}}, "lowest of these routes": {"r²SCAN": "by Ni vacancies", "PBEsol": "by Ni vacancies", "RPBE": "by Ni vacancies", "optB86b-vdW": "by Ni vacancies"}}, "Si-rich": {"lowest of these sites": {"r²SCAN": "Ni site", "PBEsol": "Ni site", "RPBE": "Ni site", "optB86b-vdW": "Ni site"}, "each route's highest saddle over the guest on its lowest site, eV": {"as an interstitial": {"r²SCAN": 4.56, "PBEsol": 4.72, "RPBE": 4.1, "optB86b-vdW": 4.29}, "by Ni vacancies": {"r²SCAN": 1.63, "PBEsol": 1.69, "RPBE": 1.52, "optB86b-vdW": 1.64}}, "lowest of these routes": {"r²SCAN": "by Ni vacancies", "PBEsol": "by Ni vacancies", "RPBE": "by Ni vacancies", "optB86b-vdW": "by Ni vacancies"}}}, "run_times": ["r²SCAN relaxation of the perfect supercell, in our DFT code (96 atoms): 31 s on 16 vCPUs (AMD EPYC).", "r²SCAN single points at the full cutoff, on the fine mesh with a search for lower electronic states, and on the coarse mesh, in our DFT code, 14 runs (96 to 97 atoms): 28 to 35 s each on one H100.", "single points in PBEsol, RPBE, optB86b-vdW, in our DFT code, 4 runs (96 to 97 atoms): 11 to 249 s each on one H100.", "relaxations of a reference crystal or molecule in each functional, in our DFT code, 8 runs (1 to 12 atoms): 6 to 52 s each on 8 vCPUs (AMD EPYC).", "a search for single sites' forms with the learned potential PET-OMat-S 1.0, which only proposes structures, 2 runs (96 atoms): 93 to 119 s each on 4 vCPUs (AMD EPYC).", "r²SCAN relaxations of one site, in our DFT code, 2 runs (96 atoms): 148 to 267 s each on 8 vCPUs (AMD EPYC 9755).", "a search for forms and paths with the learned potential PET-OMat-S 1.0, which only proposes structures (97 atoms): 1,545 s on 8 vCPUs (AMD EPYC).", "a stretch of the search for the lowest path, which is many r²SCAN relaxations and elastic bands, in our DFT code (97 atoms): 1,312 s on one H100."]}